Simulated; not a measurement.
{"subject": "Diffusion of one Sn adatom on bare TiC(100)", "series": ["Adatoms on bare TiC(100), in which the adatom changes", "Sn adatoms on bare faces of compounds and semiconductors, in which the substrate changes"], "substrate": "The cell has Ti₃₆C₃₆ and one adatom, in 9.17 × 9.17 Å at 90°, and is 22.0 Å high. The slab was cut from the bulk crystal, with 4 atomic layers. The lowest 2 are held at the bulk's places. Its lattice constants are r²SCAN+rVV10's. The clean slab was relaxed in each semilocal method, also from one random shake, which found nothing lower by over 0.02 eV.", "method": {"r²SCAN+rVV10": "Plane-wave PAW in the DFT code, with a cutoff of 450 eV (the middle of a smooth one), 4 × 4 k-points shifted off Γ, Gaussian smearing of 0.15 eV extrapolated to zero, and a dipole correction. Spin is collinear, with a free moment. Each site and saddle is converged to 0.03 eV/Å on DFT's own forces, and each saddle's DFT curvature along its path is negative or nearly zero, unless a doubt says otherwise. Forces had an SCF tolerance of 1e-6 eV an atom, which is looser than the default. Each energy had the default, and the program's search for lower electronic states.", "rev-vdW-DF2": "Converged in the same way in the same cell, with a cutoff of 420 eV. r²SCAN+rVV10's points didn't give its barriers, so it had a search of its own, from those paths.", "RPBE": "Converged in the same way in the same cell, with a cutoff of 420 eV. Its points began at r²SCAN+rVV10's, and it had no search of its own for other sites or paths.", "search": "The learned potential PET-MAD-S v1.6.0 and then PET-OMAD-S v1.0.0, corrected to this case's 15 r²SCAN+rVV10 points, proposed the structures. From 6 unlike places it found 2 sites and traced 1 path between sites. Exchange with the surface's atoms isn't covered. Every energy here is DFT's, but which sites a saddle joins, and the stability of each point in other directions, rest on that corrected potential.", "left_out": "The energies have no zero-point or thermal part, and no spin–orbit coupling. The cell is neutral, and the surface has no defects but those named."}, "known_errors": ["Against 87 measured barriers on flat faces, mostly of metals, r²SCAN+rVV10's median error is 26% (0.08 eV), more often too high than too low, which misses our mark of 20%. Between cases that share an adatom or a substrate and differ by over 0.1 eV, it has the right order in 169 of 186 pairs, with a mean error of 47% of the mean difference. The measurements have errors too, and those of different laboratories sometimes differ severalfold. Only 9 of them aren't on metals (Ge(001), Si(001), TiO2(110), graphene), and there the median error is 31% (0.09 eV), or 26% in PBEsol.", "Against 26 measured adsorption energies of metal atoms, nearly all on metals, r²SCAN+rVV10's median error is 26% (0.53 eV; always guessing the measured median gives 15%), and it binds too strongly in 21. That misses our mark of 10%.", "A harder search from other starts, begun on another potential, was made for 19 random cases of this sort (4 slower ones, on the less symmetric faces above all, had not ended, and may do worse). It changed 1 of 18 barriers by over 0.03 eV (+0.12 eV), and 3 more had a value in only one of the searches. Rearranged structures are only met by chance, and it met one over 0.1 eV below the usual search's lowest in 4 of those cases. In one its lowest site was 0.1 eV (3%) lower.", "Thicker or wider slabs of this sort weren't tried with an adatom."], "meanings": "An adsorption energy is from the clean slab and the free atom, and is negative where the atom binds. A barrier for hopping is the highest saddle on the lowest route that was found from the adatom's lowest site to a copy of it, less that site's energy. A structure counts as rearranged, and not as a site, if an atom of the slab has left its place, or if the adatom lies over 2 Å below where it would touch the slab from above (by covalent radii).", "energies_eV": {"barrier for hopping, in the easiest direction": {"r²SCAN+rVV10": 0.072, "rev-vdW-DF2": 0.068, "RPBE": 0.08}, "adsorption energy": {"r²SCAN+rVV10": -2.876, "rev-vdW-DF2": -2.897, "RPBE": -2.185}}, "agreement_between_methods": ["The barrier for hopping spans 0.012 eV among these 3 methods, or 16% of their mean size.", "The adsorption energy spans 0.712 eV among these 3 methods, or 27% of their mean size.", "They agree on the sign of each energy that more than one of them gives."], "rates_per_second": {"about": "At 25, 100, 250 and 400 °C, for crossing one copy of that saddle from the site that its barrier counts from, by transition-state theory with no tunnelling or recrossing. Every method takes r²SCAN+rVV10's prefactors, which treat the adatom alone, on a held slab, as a quantum harmonic oscillator. The prefactors haven't been checked against measurements, and an error of 0.1 eV in a barrier changes a rate 49-fold at 25 °C and 5.6-fold at 400 °C.", "hopping, in the easiest direction": {"prefactor": "1.7e12, 1.7e12, 1.7e12, 1.7e12 (from vibrations of 1.2, 2.8 and 4.5 THz at the site, and 1.8 and 4.8 THz across the saddle)", "note": "The barrier is under 3 kT from 25 °C in r²SCAN+rVV10 and rev-vdW-DF2, and from 100 °C in RPBE. The motion is then no longer by separate hops, and the rate is only a scale.", "r²SCAN+rVV10": "1.1e11, 1.8e11, 3.5e11, 5.0e11", "rev-vdW-DF2": "1.2e11, 2.1e11, 3.8e11, 5.4e11", "RPBE": "7.7e10, 1.4e11, 2.9e11, 4.4e11", "fastest_over_slowest": "1.6, 1.5, 1.3, 1.2"}}, "routes_in_r²SCAN+rVV10": {"barrier for hopping, in the easiest direction": "Routes of this height span the whole plane. On the corrected potential one of them has 2 moves, of 1.5 and 1.5 Å, and advances by (0.0, 3.0) Å."}, "sites_and_saddles_in_r²SCAN+rVV10": {"lowest site": {"nearest_neighbours_A": "2 C at 2.47, 2 Ti at 2.76", "height_over_the_clean_slab's_outermost_atom_A": 2.1, "most_displaced_atom_of_the_slab": "C, by 0.15 Å", "adatom's_Bader_charge_e": 0.4, "adatom's_Hirshfeld_moment_muB": 0.37, "cell's_moment_muB": 0.69, "change_in_the_work_function_eV": -0.19, "atoms_around_the_adatom_A": "Sn 0.00 0.00 0.00; C 1.50 0.00 -1.95; C -1.51 0.00 -1.95; Ti 0.00 1.61 -2.24; Ti 0.00 -1.61 -2.24; C 1.53 3.08 -2.12; C -1.53 3.08 -2.12; C 1.53 -3.08 -2.12; C -1.53 -3.08 -2.12; Ti 3.06 1.54 -2.18; Ti 3.06 -1.54 -2.18; Ti -3.06 1.54 -2.18; Ti -3.06 -1.54 -2.18"}, "saddle of the hop": {"energy_over_the_lowest_site_eV": 0.072, "nearest_neighbours_A": "1 C at 2.20, 2 Ti at 2.91", "height_over_the_clean_slab's_outermost_atom_A": 2.16, "most_displaced_atom_of_the_slab": "C, by 0.06 Å", "adatom's_Bader_charge_e": 0.36, "adatom's_Hirshfeld_moment_muB": 0.43, "cell's_moment_muB": 0.81, "change_in_the_work_function_eV": -0.23, "adatom's_rough_share_of_the_motion_along_the_path": 0.92, "atoms_around_the_adatom_A": "Sn 0.00 0.00 0.00; C 0.67 0.00 -2.10; Ti -0.90 -1.58 -2.27; Ti -0.90 1.58 -2.27; C -2.41 0.00 -2.10; Ti 2.19 -1.55 -2.25; Ti 2.19 1.55 -2.25; C 0.65 -3.08 -2.18; C 0.65 3.08 -2.18"}, "other site 1": {"energy_over_the_lowest_site_eV": 0.014, "nearest_neighbours_A": "1 C at 2.16, 4 Ti at 3.16", "height_over_the_clean_slab's_outermost_atom_A": 2.17, "most_displaced_atom_of_the_slab": "Ti, by 0.04 Å", "adatom's_Bader_charge_e": 0.32, "adatom's_Hirshfeld_moment_muB": 0.49, "cell's_moment_muB": 1.02, "change_in_the_work_function_eV": -0.13, "atoms_around_the_adatom_A": "Sn 0.00 0.00 0.00; C 0.00 0.00 -2.16; Ti -1.55 1.55 -2.27; Ti -1.55 -1.56 -2.27; Ti 1.56 1.55 -2.27; Ti 1.56 -1.56 -2.27; C -3.07 0.00 -2.17; C 0.00 3.08 -2.17; C 0.00 -3.08 -2.17; C 3.08 0.00 -2.17"}}, "in_the_other_searches": {"rev-vdW-DF2": {"lowest site": {"nearest_neighbours_A": "1 C at 2.16, 4 Ti at 3.16", "size_of_the_adatom's_moment_muB": 0.0}, "saddle of the easiest hop": {"nearest_neighbours_A": "1 C at 2.23, 2 Ti at 2.88", "size_of_the_adatom's_moment_muB": 0.0}}}, "clean_surface": {"work_function_eV": {"r²SCAN+rVV10": 4.51, "rev-vdW-DF2": 4.66, "RPBE": 4.27}, "top_layer's_d_band_centre_from_the_Fermi_level_eV": {"r²SCAN+rVV10": {"Ti": 1.91}}}, "free_atom": {"moment_muB": {"r²SCAN+rVV10": 2.0, "rev-vdW-DF2": 2.0, "RPBE": 2.0}, "has_fractional_occupations_in": ["rev-vdW-DF2"]}, "run_times": ["r²SCAN+rVV10 relaxation of a clean slab (72 atoms): 227 s on 16 vCPUs (AMD EPYC).", "search for sites and paths on the learned potential PET-MAD-S v1.6.0 (73 atoms): 53 s on 8 vCPUs (AMD EPYC).", "r²SCAN+rVV10 single points that steer the search in the DFT code, 2 runs (73 atoms): 14 to 20 s each on one H100.", "search for sites and paths on the learned potential PET-OMAD-S v1.0.0, corrected to the DFT points so far, 4 runs (73 atoms): 66 to 99 s each on 8 vCPUs (AMD EPYC, Intel Xeon).", "r²SCAN+rVV10 points that settle a minimum, and its search for lower states, in the DFT code, 2 runs (73 atoms): 56 to 79 s each on one H100.", "r²SCAN+rVV10 points that settle a saddle, and its search for lower states, in the DFT code (73 atoms): 90 s on one H100.", "r²SCAN+rVV10 single point of a clean slab, with the search for lower states, in the DFT code (72 atoms): 916 s on 16 vCPUs (Intel Xeon).", "r²SCAN+rVV10 states of a free atom in the DFT code (1 atoms): 148 s on 8 vCPUs (AMD EPYC).", "r²SCAN+rVV10 single points for the adatom's vibrations in the DFT code, 2 runs (73 atoms): 33 to 37 s each on one H100.", "rev-vdW-DF2 relaxation of a clean slab, 2 runs (72 atoms): 14 to 147 s each on 16 vCPUs (AMD EPYC).", "rev-vdW-DF2 single point of a clean slab, with the search for lower states, in the DFT code (72 atoms): 226 s on 16 vCPUs (Intel Xeon).", "rev-vdW-DF2 states of a free atom in the DFT code (1 atoms): 54 s on 8 vCPUs (AMD EPYC).", "rev-vdW-DF2 points that settle a minimum, and its search for lower states, in the DFT code, 2 runs (73 atoms): 30 to 38 s each on one H100.", "rev-vdW-DF2 points that settle a saddle, and its search for lower states, in the DFT code (73 atoms): 37 s on one H100.", "rev-vdW-DF2 single points that steer the search in the DFT code (73 atoms): 9 s on one H100.", "RPBE relaxation of a clean slab, 2 runs (72 atoms): 15 to 129 s each on 16 vCPUs (AMD EPYC).", "RPBE single point of a clean slab, with the search for lower states, in the DFT code (72 atoms): 181 s on 16 vCPUs (Intel Xeon).", "RPBE states of a free atom in the DFT code (1 atoms): 39 s on 8 vCPUs (AMD EPYC).", "RPBE points that settle a minimum, and its search for lower states, in the DFT code, 2 runs (73 atoms): 28 to 37 s each on one H100.", "RPBE points that settle a saddle, and its search for lower states, in the DFT code (73 atoms): 42 s on one H100."]}